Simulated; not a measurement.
{"formula": "TmZn3", "space_group": "Pnma", "property": "orbital make-up of the electronic states", "method": {"name": "r²SCAN, with Löwdin's projections of the states", "program": "our DFT code", "known_error": "In our tests on 61 crystals, our DFT code and VASP agreed within 0.05 eV on a centre and 1 point on a share nine times in ten, but another choice of orbitals often changes a share by 10 to 60% of itself, and typically moves a centre by 0.1 eV, or by 0.3 for an early metal's d and 0.7 for a metal's p."}, "notes": ["Our DFT code projects the states on free atoms' orbitals, made orthogonal by Löwdin's method, and our own script averages over energy, so counts and shares are approximate.", "A shell's centre is the mean energy of the middle 80% of its filled states, over all its element's atoms, and its marks are the means around their 10% and 90% points. Its count includes its share of the bonds, so a formally empty shell has one too.", "In our tests against measurement (in arXiv:1505.05245 and arXiv:2007.11150), r²SCAN put the d states of Zn and Cd 1.6 to 3.2 eV too high.", "Energies are from the Fermi level, and states are counted down to −17 eV. A shell may have gaps between its marks, so its centre is a mean and needn't be a level. Weight in a distant band can pull a mark far out, and the centre too.", "Densities of states are of both spins, and are converged to about 5%, except beside narrow peaks and in dips. Those at the Fermi level are averaged over about 0.1 eV, so beside a steep edge they take in its tail.", "The d shell of Tm is wide enough to take in part of the neighbours' states, so its weight in the filled states and at the Fermi level can be too high.", "The remaining notes are on the crystal's structure and ground state.", "Tm is calculated as trivalent, with its 4f electrons held in the core, so their moment and levels are left out. Its PAW file is pslibrary's, regenerated with an added f projector that was set by agreement with VASP."], "caution": "Some of these results are doubtful; see the notes after them.", "structure": {"cell": {"a": 6.591, "b": 4.274, "c": 9.872}, "sites": [["Tm", "4c", 0.2206, 0.25, 0.1631], ["Zn", "4c", 0.0809, 0.25, 0.8532], ["Zn", "4c", 0.2804, 0.25, 0.4569], ["Zn", "4c", 0.4618, 0.25, 0.896]], "relaxed_in": "r²SCAN", "starting_structure": "a calculated one from the Materials Project"}, "values": {"filled_shells": {"Tm 5d": {"electrons_per_atom": 2.9, "centre_eV": -2.14, "lower_mark_eV": -6.3, "upper_mark_eV": -0.3}, "Zn 3d": {"electrons_per_atom": 9.9, "centre_eV": -7.38, "lower_mark_eV": -7.9, "upper_mark_eV": -6.9}}, "states_at_the_fermi_level_per_eV_per_atom": 0.39, "mean_states_per_eV_per_atom_in_ranges_from_the_fermi_level": {"−1.5 to 0 eV": 0.5, "−0.3 to 0 eV": 0.48, "0 to 0.3 eV": 0.31, "0 to 1.5 eV": 0.32}, "shares_at_the_fermi_level_percent": {"Tm 5d": 58, "Zn 3d": 2, "the rest": 40}, "states_at_the_fermi_level_per_eV_per_atom_of_its_element": {"Tm 5d": 0.91, "Zn 3d": 0.01}}, "ground_state": {"method": "r²SCAN", "program": "our DFT code", "energy_above_hull_meV_per_atom": 0, "magnetic_order_without_4f_moments": "none"}, "notes_on_the_results": {"notes": ["Within 1.5 eV of the Fermi level the density of states, per eV and atom and averaged over about 0.1 eV, is highest (0.62) at −0.80 eV. It stays above half of that from −1.63 to +0.13 eV, which reaches beyond those 1.5 eV. Within 1.5 eV of the Fermi level it is lowest (0.24) at +0.55 eV.", "The rest of the states lies in shells that aren't named, such as most elements' outer s, or in no orbital, as between the atoms. At the Fermi level it is so large that the named shells are a poor description. Most metals' empty p shells aren't projected on, so their neighbours' counts and shares take in part of that weight."]}, "run_times": {"this_property": ["Our DFT code, r²SCAN single point with density of states (16 atoms, 192 k-points, 1,050-point k-mesh for the density of states): 46 s on 16 vCPUs (AMD EPYC)."]}}